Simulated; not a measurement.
{"formula": "Cd(NH3)2Cl2", "space_group": "C2/m", "property": "Bader charges", "method": {"name": "r²SCAN+rVV10, with Bader's analysis of the density", "program": "our DFT code", "known_error": "In our tests on over 100 crystals, our DFT code's and VASP's mean charges of an element differed by 0.01 e in the median, and by about 0.3 e at most, in perchlorates, where our DFT code's match a calculation with all the electrons."}, "notes": ["A Bader charge is not an oxidation state: in a salt it's usually smaller, and in an alloy it also counts how the atoms share the space.", "Our own script averages the atoms' charges, and gives any maximum of the density on a bond between two like atoms of a non-metal or metalloid to those atoms.", "The remaining notes are on the crystal's structure and ground state.", "The gap in r²SCAN+rVV10 is typically 20 to 30% too narrow, by our tests."], "values": {"mean_charges_e": {"Cd": 1.22, "N": -1.16, "H": 0.43, "Cl": -0.72}, "mean_basin_volumes_Å3": {"Cd": 15.9, "N": 15.8, "H": 3.6, "Cl": 30.6}}, "structure": {"cell": {"a": 8.19, "b": 8.061, "c": 3.946, "beta": 90.28}, "sites": [["Cd", "2a", 0, 0, 0], ["N", "4i", 0.2751, 0, 0.0131], ["H", "4i", 0.3269, 0, 0.7796], ["H", "8j", 0.1801, 0.3987, 0.8623], ["Cl", "4h", 0, 0.2314, 0.5]], "relaxed_in": "r²SCAN+rVV10", "starting_structure": "a calculated one from the Alexandria database"}, "ground_state": {"method": "r²SCAN+rVV10", "program": "our DFT code", "energy_above_hull_meV_per_atom": 0, "magnetic_order": "none"}, "repeats": [{"of": "Bader's analysis", "report": ["The program critic2 divided VASP's r²SCAN+rVV10 density of our DFT code's structure among the atoms by Bader's method.", "Bader charges, in e, as each element's mean: Cd +1.21, N −1.25, H +0.45 and Cl −0.72."]}], "run_times": {"this_property": ["Our DFT code, r²SCAN+rVV10 single point with Bader charges (11 atoms, 300 k-points): 7 s on 16 vCPUs (Intel Xeon)."]}}